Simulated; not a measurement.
{"formula": "CdS", "space_group": "P6_3mc", "property": "the elastic constants, and the bulk, shear and Young's moduli, in a hybrid", "method": {"name": "small strains in a hybrid, starting from the crystal as relaxed in r²SCANh", "program": "dft", "run_in": "r²SCANh", "as_run": ["The DFT code strained the relaxed crystal in r²SCANh. Its stresses are corrected for a coarse k-mesh by runs of r²SCAN."], "in_general": "The crystal is strained slightly along each independent direction, in the hybrid that relaxed it and its own magnetic order. Each cell's atoms are relaxed on a coarse k-mesh, and r²SCAN's change of stress on a fine one corrects for that, except in a magnetic or correlated insulator, or where a strain nearly closes r²SCAN's gap. The moduli are Hill's means at 0 K. The DFT code relaxes the crystal and each strained cell's atoms, and gives the stresses. Our own scripts combine them and fit the constants."}, "notes": ["The DFT code strained the relaxed crystal in r²SCANh. Its stresses are corrected for a coarse k-mesh by runs of r²SCAN."], "values": {"bulk_modulus_in_GPa": 62, "shear_modulus_in_GPa": 17, "Young's_modulus_in_GPa": 47}, "structure": {"cell": {"a": 4.159, "c": 6.752}, "sites": [["Cd", "2b", "1/3", "2/3", 0], ["S", "2b", "1/3", "2/3", 0.3771]], "relaxed_in": "r²SCANh", "starting_structure": "a measured one from the Crystallography Open Database"}, "notes_on_the_results": {"notes": ["Elastic constants in GPa (atoms relaxed under strains of about 1%, x along a and y in the plane of a and b): C₁₁ = 86.4, C₁₂ = 53.3, C₁₃ = 45.7, C₃₃ = 94.5, C₄₄ = 15.2.", "A polycrystal, by Hill's mean: bulk modulus 61.9 GPa, shear modulus 17.3 GPa, Young's modulus 47.5 GPa, Poisson's ratio 0.37.", "Held at the hybrid's lattice and not its own, and with its atoms relaxed, r²SCAN gives a bulk modulus of 61.5 GPa and a shear modulus of 16.7 GPa."]}, "run_times": {"this_calculation": ["r²SCAN relaxation in a fixed cell for the elastic constants, 5 runs (4 atoms, 245 k-points): from 10 s (1 step) to 50 s (3 steps) on 4 vCPUs (AMD EPYC), summing to 2.5 min.", "r²SCANh relaxation in a fixed cell for the elastic constants, 4 runs (4 atoms, 75 k-points): from 14 s (1 step) to 47 s (2 steps) on 16 vCPUs (AMD EPYC), summing to 1.9 min.", "r²SCAN single point for the elastic constants, 8 runs (4 atoms): from 2 s (75 k-points) to 6 s (245 k-points) on 4 vCPUs (AMD EPYC), summing to 28 s.", "Together these used 42 vCPU-minutes."]}}